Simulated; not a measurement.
{"formula": "CuN3", "space_group": "I4_1/amd", "property": "the electronic and static permittivities, Born charges and optical vibrations at Γ", "method": {"name": "the dielectric response, starting from the crystal as relaxed in LDA", "program": "our DFT code", "run_in": "LDA", "as_run": ["Our DFT code calculated the response to a field and the vibrations at Γ by perturbation theory in LDA, for the relaxed crystal."], "by_quantity": ["birefringence: LDA, of the electrons alone, at long wavelengths; in size", "refractive index: LDA, of the electrons alone, at long wavelengths"], "in_general": "Perturbation theory gives the electronic permittivity and, except in most magnets, the Born charges. Where it can't take the ground state's functional, another stands in. Harmonic vibrations give the ions' part. Against measurements, r²SCAN's electronic permittivity was typically 5% off (HSE06's 2%), at worst 31% high or 66% low, and the top frequency 3%. Across 120 crystals, r²SCAN's static permittivity was typically 4% off below 20, and 21% above. Our DFT code gives the electrons' response and force constants. A repeat uses VASP. Our own scripts take slopes where runs give only forces or Berry phases, impose symmetry and sum rules, find the modes, and apply Gonze and Lee's formulas.", "caveats": ["In our tests r²SCAN's ε∞ was 7% above measurement in GaAs, but 29% in Cu₂O, whose band edge has d states."]}, "notes": ["Our DFT code calculated the response to a field and the vibrations at Γ by perturbation theory in LDA, for the relaxed crystal."], "caution": "Some of these results are doubtful; see the notes after them.", "structure": {"origin_choice": 2, "cell": {"a": 7.644, "c": 5.763}, "sites": [["Cu", "8c", 0, 0, 0], ["N", "8d", 0, 0, 0.5], ["N", "16h", 0, 0.067, 0.6842]], "relaxed_in": "LDA", "starting_structure": "a measured one from the Crystallography Open Database"}, "values": {"electronic_permittivity": 8.85, "static_permittivity": null, "refractive_index": 2.975, "birefringence": 1.045, "lowest_optical_vibration_at_Γ_in_cm⁻¹": -164, "highest_vibration_at_Γ_without_the_longitudinal_shift_in_cm⁻¹": 2159, "highest_vibration_at_Γ_with_the_longitudinal_shift_in_cm⁻¹": 2213}, "notes_on_the_results": {"notes": ["Electronic permittivity ε∞, with the ions held: 6.69 in the plane of a and b and 13.18 along c, with a mean of 8.85. Well below the gap and above the vibrations, the mean gives a refractive index of 2.975, and the birefringence is 1.045, with the higher index for a field along c. In LDA, whose gaps are usually too narrow, the least direct gap is only 0.71 eV, so the index and the figures that follow from it may be too large. In our tests r²SCAN's ε∞ was 7% above measurement in GaAs, but 29% in Cu₂O, whose band edge has d states.", "Born charges in e, as means over directions: Cu +1.02 (principal values −0.10, +1.48 and +1.69), N1 +1.61 (principal values −0.60, −0.39 and +5.82), N2 −1.32 (principal values −3.40, −0.49 and −0.05).", "The static permittivity is too unsure to count as a result. A vibration at Γ is imaginary, at 164i cm⁻¹, so in LDA the crystal would distort, unless zero-point motion or heat holds it. The ions' response holds only at a minimum. Moving the atoms along the vibration at 164i cm⁻¹ would lower the space group to I-42d. From the electrons and the real vibrations alone, the static permittivity would be 8.26 in the plane of a and b and 14.4 along c, with a mean of 10.3.", "Optical vibrations at Γ, without the longitudinal shift, run from 164i to 2159 cm⁻¹, and number 45. Other imaginary ones lie at 112i, 100i and 69i cm⁻¹. The lowest one's kinetic energy is 75% N and 25% Cu, and the highest one's 100% N. With the field that a long polar wave brings, the highest frequency in any direction is 2213 cm⁻¹.", "By site, the lowest vibration's kinetic energy is 59% N2, 25% Cu and 16% N1."], "on_the_method": {"caveats": ["In LDA, whose gaps are usually too narrow, the least direct gap is only 0.71 eV, so the index and the figures that follow from it may be too large.", "The static permittivity is too unsure to count as a result. A vibration at Γ is imaginary, at 164i cm⁻¹, so in LDA the crystal would distort, unless zero-point motion or heat holds it.", "Other imaginary ones lie at 112i, 100i and 69i cm⁻¹."]}}, "run_times": {"this_calculation": ["Our DFT code, LDA DFPT Γ-point phonons, permittivity and Born charges with their ground state (16 atoms, 256 k-points, 768-point k-mesh for the field's response in a reduced basis): 5.4 min on 16 vCPUs (AMD EPYC)."]}}